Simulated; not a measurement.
{"formula": "VTc", "space_group": "Pm-3m", "property": "surface energy and work function", "of": {"face": "(1 0 0)", "terminations": ["V, with Tc at 1.50 Å beneath it as cut", "Tc, with V at 1.50 Å beneath it as cut"]}, "method": {"name": "r²SCAN on a slab", "program": "dft", "known_error": "In our r²SCAN tests, work functions were 0.2 eV too low on average and up to 0.7 (37 faces of 16 crystals), and five elements' mean surface energies within 21% of measurement; compounds' are untested."}, "notes": ["The surface stress is rough: in our test on one face of a metal, it went from 0.8 to 1.9 N/m with the mesh and the thickness.", "The cut breaks 44.3 V–Tc (2.60 Å), 11.1 Tc–Tc (3.01 Å) and 11.1 V–V (3.01 Å) bonds per nm², for the two new faces together.", "The slab's two sides differ, so its energy and stress are their means, and any pair of numbers is in the order of the terminations.", "The slab is bare and stoichiometric. A learned potential (PET-OMat) chose its cut and starting positions, from which r²SCAN relaxed it, with its middle held. A reconstruction may have been missed, and no other thickness was tried."], "structure": {"cell": {"a": 3.006}, "sites": [["V", "1a", 0, 0, 0], ["Tc", "1b", 0.5, 0.5, 0.5]], "relaxed_in": "r²SCAN", "starting_structure": "a measured one from the Crystallography Open Database", "slab": {"atoms": 10, "thickness_A": 15.0, "surface_cell": {"a": 3.01, "b": 3.01, "gamma": 90.0}}}, "values": {"mean_surface_energy_J_per_m2": 3.61, "work_function_eV": [3.88, 3.89], "mean_tensile_surface_stress_averaged_over_directions_N_per_m": 2.1, "outer_atoms_move_out_from_slab_middle_A": [{"V": -0.16}, {"Tc": -0.18}]}, "ground_state": {"method": "r²SCAN", "program": "dft", "energy_above_hull_meV_per_atom": 0, "magnetic_order": "none"}, "run_times": {"this_property": ["The learned potential PET-OMat, first guess at the structure, which DFT may not use (2 atoms): 15 s on 4 vCPUs (Intel Xeon).", "The learned potential PET-OMat, screening and relaxations of candidate slabs, 3 runs (at most 112 atoms): from 14 s to 39 s (both of those: 1 face) on 16 vCPUs, summing to 78 s.", "r²SCAN relaxation in a fixed cell (14 atoms, 108 k-points, cell with vacuum, 4 steps): 64 s on 4 vCPUs (Intel Xeon Platinum 8259CL).", "r²SCAN single point, 3 runs: from 9 s (2 atoms, 7,128 k-points) to 55 s (14 atoms, 234 k-points, cell with vacuum) on 4 vCPUs (AMD EPYC), summing to 86 s.", "r²SCAN relaxation in a fixed cell (10 atoms, 144 k-points, cell with vacuum, 4 steps): 48 s on 4 vCPUs (Intel Xeon).", "r²SCAN relaxation in a fixed cell, 2 runs (cell with vacuum): 14 s (18 atoms, 81 k-points, 5 steps) and 47 s (36 atoms, 45 k-points, 7 steps) on 16 vCPUs (Intel Xeon).", "r²SCAN single point, 3 runs: from 41 s (2 atoms, 6,422 k-points) to 1.9 min (4 atoms, 3,952 k-points) on 4 vCPUs (Intel Xeon), summing to 3.7 min.", "r²SCAN single point, 2 runs (cell with vacuum): 43 s (18 atoms, 169 k-points) and 93 s (36 atoms, 104 k-points) on 16 vCPUs (Intel Xeon).", "Together these used 1.7 vCPU-hours.", "These runs were for 4 cuts of its faces together."]}}